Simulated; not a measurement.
{"formula": "BaSr3O4", "space_group": "Pm-3m", "property": "band gap under pressure", "method": {"name": "r²SCAN, from cells of slightly less and more volume with the shape and atoms relaxed, at 0 K", "program": "dft", "known_error": "In our tests of r²SCAN on nine mostly stiff crystals without moments, the gap's dE/d ln V was on average 1.0 eV from the measured one and its dE/dP 7 meV per GPa, though a soft crystal's error per GPa can be many times that."}, "notes": ["The remaining notes are on the crystal's structure and ground state.", "The gap in r²SCAN is typically 20 to 30% too narrow, by our tests."], "caution": "The crystal's structure or ground state is in some doubt; see the notes after the results.", "values": {"gap_slope_with_pressure_meV_per_GPa": -34.1, "gap_slope_with_log_volume_eV": 2.98, "least_direct_gap_slope_with_log_volume_eV": 2.98, "hydrostatic_bulk_modulus_GPa": 87.6}, "structure": {"cell": {"a": 5.272}, "sites": [["Ba", "1a", 0, 0, 0], ["Sr", "3c", 0, 0.5, 0.5], ["O", "1b", 0.5, 0.5, 0.5], ["O", "3d", 0.5, 0, 0]], "relaxed_in": "r²SCAN", "starting_structure": "a calculated one from the Materials Project"}, "ground_state": {"method": "r²SCAN", "program": "dft", "energy_above_hull_meV_per_atom": 43, "band_gap_eV": 2.93, "magnetic_order": "none"}, "notes_on_the_results": {"notes": ["With 2% less and more volume (steps of 0.02 in ln V), and the shape and atoms relaxed, the pressure changes by +1.83 and −1.67 GPa, which is a bulk modulus of 87.6 GPa.", "The r²SCAN gap changes by −62 meV when squeezed and by +57 meV when stretched, so dE/d ln V is 2.98 eV and dE/dP is −34.1 meV per GPa.", "The gap stays direct, so the least direct gap has nearly the same slope.", "The remaining notes are on the crystal's structure and ground state.", "Another structure of this formula, one from Alexandria in space group Cmmm, lies 17 meV per atom below the crystal."]}, "run_times": {"this_property": ["r²SCAN relaxation in a fixed cell, 3 runs (8 atoms, 256 k-points, 1 step): 9 s each on 4 vCPUs (AMD EPYC), summing to 27 s.", "r²SCAN single point with band energies, 3 runs (8 atoms, 54 k-points, bands at 14 k-points): 7 to 8 s each on 4 vCPUs (AMD EPYC), summing to 23 s.", "Together these used 3.3 vCPU-minutes."]}}